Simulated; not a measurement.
{"material": "amorphous SiO₂/largely crystalline HfO₂ with an oxide layer of 75% Sn and 25% Ge", "family": "dipole layers between amorphous silica and largely crystalline hafnia", "design": {"dopant": "Sn", "codopant": "Ge", "share": 25}, "added_cations_1e14_per_cm2": {"Ge": 1.81, "Sn": 5.44}, "method": "Learned potentials made this structure. NEP89 quenched the two films, and PET-MAD relaxed them, and then, with every mass set to 25 u, melted the middle of the stack at 5000 K, held it at 3200 K for 4.5 ps, cooled it to 1400 K in 9 ps and then to 100 K, and relaxed it. r²SCAN at 500 eV (PAW, Γ point, dipole correction) then relaxed it for up to 12 steps, towards 0.12 eV/Å. Atoms tagged 0 stayed where the potentials put them, and those tagged 2 moved as one body. The undoped stacks' and crystalline oxides' values were calculated beforehand in the DFT code, with the same PAW files. A threshold shift is the vacuum step of a blank, which is the same stack with a layer of HfO₂, less this stack's.", "check_against_measurements": "This method missed its check: for six elements, differences between mean shifts were 0.32 V off, where 0.25 was allowed and predicting no change gives 0.44. That supports a large change's direction, and not its size. The other quantities are unchecked. No measured shift was compared for Ge. No measured shift was compared for Sn.", "limits": "There is no silicon channel, gate metal or fixed charge, and the layer was put at the interface by hand. The potentials have no explicit long-range electrostatics. PET-MAD's energies favour large dipoles more than r²SCAN's do, so it probably exaggerates differences between layers. The slab's free faces can set its gap. The melt's height is fixed by an assumed volume for each oxide, which the added thickness mostly repeats.", "note": "This is one small glass. Its step scatters from glass to glass by 0.6 to 1.2 V, depending on the layer, so only the mean of many is a prediction. A state's shares are as the DFT code divides it among the atoms, and another division would give other shares.", "zero_of_the_shifts": "The blank only adds HfO₂ to HfO₂, which should shift nothing, yet its vacuum step lies 0.26 ± 0.05 V from that of the stack with no layer, for an unknown cause. So the zero of these shifts is unsure by about that much, and those from the blank were mostly more negative than the measured ones.", "threshold_shift_of_all_cells_V": {"mean": 0.03, "standard_error": 0.074, "cells": 123, "mean_from_the_stack_with_no_layer": 0.295}, "r2SCAN": {"vacuum_step_hafnia_less_silica_eV": -0.899, "slab_gap_eV": 2.751, "highest_filled_state_shares": {"Si": 0.0, "O": 0.95, "Hf": 0.05, "Sn": 0.0, "Ge": 0.0}, "lowest_empty_state_shares": {"Si": 0.06, "O": 0.57, "Hf": 0.03, "Sn": 0.33, "Ge": 0.0}, "threshold_shift_V": -0.342, "largest_force_left_eV_per_angstrom": 0.115, "dopants": {"Ge": {"effective_coordination_number": 3.97, "oxygen_bond_angstrom": 1.751, "share_of_its_oxygens_on_Si": 0.12, "share_of_its_oxygens_on_Hf": 0.62}, "Sn": {"effective_coordination_number": 4.83, "oxygen_bond_angstrom": 2.014, "share_of_its_oxygens_on_Si": 0.52, "share_of_its_oxygens_on_Hf": 0.48}}, "Si_O_Si_bridges": 38, "oxygens_on_one_Si": 20, "O_O_bonds": 0}, "structure_from_the_learned_potentials": {"cell_angstrom": [10.5, 10.5, 29.0], "elements": "Si Si O O O O Si Si O Si Si Si O O Si O O O O O Si Si Si O Si Si O O Si Si O Si O O O O O Si Si O O O O O O O O O O O Si O Si O O O Si O O O Si O O O O O O O O Si Si O O O O O Hf Hf Hf O O O Hf O O O O O Hf O Hf O Hf O O O O Hf O O Hf O Hf Hf Hf O O Hf Hf O Hf O O O O O Hf O O O O O Hf Hf Hf O Hf O Hf O O O O O O Hf O O O O O Hf O Hf Sn O Sn O O Sn Ge Sn O O O O Ge O O O Sn O O O O O O Sn", "tags": "111011101000100000101010100111110001000011100110010010100101111001100101112111111212122221212121122212221112112222121112212121122211112222221121111111111111111111111111", "positions_angstrom": [[1.75, 1.212, 11.648], [8.006, 1.124, 9.022], [1.597, 5.859, 9.582], [2.651, 1.291, 7.07], [4.722, 0.902, 12.152], [10.227, 6.644, 14.247], [4.745, 9.769, 12.141], [8.625, 1.405, 5.961], [5.842, 6.604, 11.61], [2.862, 2.906, 7.001], [1.826, 6.92, 8.354], [10.411, 3.842, 5.911], [4.448, 6.049, 13.795], [6.499, 3.457, 7.234], [7.624, 4.631, 7.278], [4.256, 3.054, 6.079], [7.015, 5.874, 6.454], [8.949, 10.359, 5.538], [6.248, 9.212, 11.889], [7.37, 8.236, 5.413], [9.571, 0.56, 11.669], [3.783, 0.12, 7.108], [1.68, 6.032, 11.202], [3.461, 9.398, 6.077], [6.982, 7.812, 11.519], [7.291, 8.768, 8.619], [8.755, 1.414, 7.604], [2.892, 0.729, 18.548], [7.554, 3.932, 12.96], [7.04, 3.982, 9.897], [8.246, 7.514, 12.454], [4.71, 5.664, 12.242], [2.096, 7.242, 5.208], [6.136, 8.044, 7.729], [7.091, 1.838, 5.475], [9.026, 3.672, 13.607], [9.135, 4.276, 6.824], [0.604, 6.722, 5.695], [6.324, 7.329, 6.265], [3.176, 3.6, 8.459], [1.961, 0.29, 10.33], [0.22, 1.729, 11.736], [7.181, 2.403, 9.569], [7.843, 4.937, 8.842], [9.776, 2.42, 5.329], [7.464, 7.937, 9.977], [1.8, 8.352, 9.194], [1.421, 3.504, 6.494], [3.222, 7.095, 7.53], [9.02, 0.741, 10.177], [3.409, 7.758, 6.052], [8.639, 8.682, 7.66], [5.536, 5.222, 14.74], [4.869, 7.239, 5.543], [3.775, 9.087, 11.014], [10.0, 7.893, 5.43], [8.78, 8.806, 6.011], [4.289, 9.213, 13.603], [7.026, 10.352, 8.867], [7.651, 4.225, 11.391], [9.684, 9.435, 16.108], [5.481, 4.387, 9.779], [1.219, 7.355, 11.931], [5.224, 0.85, 6.883], [3.758, 9.966, 8.569], [0.963, 4.751, 11.912], [3.341, 5.68, 11.289], [0.204, 5.249, 5.074], [0.657, 6.54, 7.312], [2.788, 9.512, 9.782], [5.748, 2.313, 6.362], [1.942, 0.426, 13.07], [9.04, 6.022, 19.81], [8.124, 2.813, 16.326], [7.933, 2.463, 23.92], [2.913, 2.229, 14.667], [2.802, 3.746, 16.1], [4.971, 4.268, 19.724], [5.035, 7.648, 19.915], [8.348, 0.008, 16.127], [1.186, 5.814, 20.204], [2.683, 5.968, 23.914], [9.898, 7.829, 19.829], [10.375, 2.466, 23.863], [4.807, 3.976, 12.247], [7.935, 5.962, 23.915], [2.676, 9.467, 23.918], [10.328, 7.719, 21.906], [9.079, 7.715, 23.493], [9.165, 2.986, 18.646], [6.492, 9.463, 22.393], [3.107, 3.855, 18.186], [9.08, 0.712, 23.495], [1.13, 2.752, 20.076], [7.606, 4.21, 22.104], [8.551, 9.102, 19.218], [6.125, 9.454, 20.287], [3.827, 0.714, 23.493], [5.079, 0.713, 21.908], [7.608, 0.711, 22.107], [8.211, 1.499, 14.717], [5.079, 7.712, 21.906], [3.827, 7.716, 23.49], [3.829, 4.215, 23.495], [7.179, 2.498, 18.299], [3.67, 9.207, 19.692], [0.455, 4.728, 17.871], [1.243, 5.968, 22.387], [7.307, 9.237, 17.741], [6.11, 5.899, 20.34], [6.493, 5.962, 22.392], [7.607, 7.714, 22.105], [5.079, 4.213, 21.91], [10.33, 0.714, 21.907], [5.606, 0.943, 14.943], [10.376, 5.967, 23.86], [2.005, 6.084, 18.301], [0.494, 10.053, 16.905], [10.217, 1.736, 15.172], [2.357, 7.718, 22.099], [2.358, 0.717, 22.102], [0.945, 9.315, 20.176], [6.492, 2.46, 22.393], [1.493, 0.646, 14.988], [1.24, 9.468, 22.388], [6.506, 2.655, 20.206], [1.902, 9.411, 18.445], [10.371, 9.468, 23.863], [1.244, 2.466, 22.39], [2.682, 2.467, 23.919], [5.904, 3.909, 18.025], [5.542, 8.9, 16.088], [3.135, 5.708, 16.427], [1.495, 2.299, 17.068], [5.118, 9.463, 23.861], [9.08, 4.211, 23.491], [5.124, 2.463, 23.867], [5.125, 5.967, 23.866], [7.928, 9.463, 23.926], [2.358, 4.216, 22.104], [6.031, 7.713, 18.178], [10.149, 4.43, 19.809], [10.33, 4.212, 21.905], [10.15, 3.145, 16.777], [0.102, 4.861, 13.655], [6.276, 0.638, 18.206], [3.766, 3.656, 10.316], [3.947, 2.375, 20.018], [6.837, 5.115, 13.786], [4.624, 7.202, 16.762], [2.408, 2.374, 18.952], [4.74, 2.279, 13.623], [10.37, 9.41, 14.598], [8.596, 0.732, 12.939], [5.972, 6.041, 16.015], [3.03, 10.194, 15.852], [4.612, 10.007, 15.13], [8.812, 8.24, 16.724], [10.207, 9.586, 11.688], [2.981, 7.904, 17.573], [10.096, 8.126, 12.946], [6.8, 2.584, 13.464], [2.683, 2.546, 11.473], [4.776, 3.812, 15.103], [0.924, 4.176, 15.308], [3.823, 6.08, 19.281], [0.677, 7.61, 18.287], [4.774, 0.465, 19.813]]}, "structure_after_r2SCAN": {"cell_angstrom": [10.5, 10.5, 29.0], "elements": "Si Si O O O O Si Si O Si Si Si O O Si O O O O O Si Si Si O Si Si O O Si Si O Si O O O O O Si Si O O O O O O O O O O O Si O Si O O O Si O O O Si O O O O O O O O Si Si O O O O O Hf Hf Hf O O O Hf O O O O O Hf O Hf O Hf O O O O Hf O O Hf O Hf Hf Hf O O Hf Hf O Hf O O O O O Hf O O O O O Hf Hf Hf O Hf O Hf O O O O O O Hf O O O O O Hf O Hf Sn O Sn O O Sn Ge Sn O O O O Ge O O O Sn O O O O O O Sn", "tags": "111011101000100000101010100111110001000011100110010010100101111001100101112111111212122221212121122212221112112222121112212121122211112222221121111111111111111111111111", "positions_angstrom": [[1.832, 1.162, 11.688], [8.046, 1.088, 9.029], [1.711, 5.848, 9.564], [2.651, 1.291, 7.07], [4.881, 0.822, 12.041], [10.319, 6.553, 14.196], [4.847, 9.69, 12.068], [8.625, 1.405, 5.961], [5.998, 6.5, 11.547], [2.862, 2.906, 7.001], [1.826, 6.92, 8.354], [10.411, 3.842, 5.911], [4.704, 5.959, 13.771], [6.499, 3.457, 7.234], [7.624, 4.631, 7.278], [4.256, 3.054, 6.079], [7.015, 5.874, 6.454], [8.949, 10.359, 5.538], [6.342, 9.109, 11.862], [7.37, 8.236, 5.413], [9.678, 0.45, 11.631], [3.783, 0.12, 7.108], [1.83, 6.001, 11.177], [3.461, 9.398, 6.077], [7.105, 7.733, 11.485], [7.291, 8.768, 8.619], [8.755, 1.414, 7.604], [3.195, 0.639, 18.351], [7.796, 3.802, 12.882], [7.092, 3.935, 9.877], [8.387, 7.46, 12.399], [4.877, 5.565, 12.204], [2.096, 7.242, 5.208], [6.136, 8.044, 7.729], [7.091, 1.838, 5.475], [9.276, 3.568, 13.479], [9.135, 4.276, 6.824], [0.604, 6.722, 5.695], [6.324, 7.329, 6.265], [3.176, 3.6, 8.459], [2.035, 0.255, 10.361], [0.29, 1.648, 11.726], [7.213, 2.36, 9.555], [7.843, 4.937, 8.842], [9.776, 2.42, 5.329], [7.545, 7.906, 9.938], [1.793, 8.351, 9.191], [1.421, 3.504, 6.494], [3.222, 7.095, 7.53], [9.082, 0.673, 10.155], [3.409, 7.758, 6.052], [8.639, 8.682, 7.66], [5.825, 5.101, 14.66], [4.869, 7.239, 5.543], [3.858, 9.01, 10.958], [10.0, 7.893, 5.43], [8.78, 8.806, 6.011], [4.37, 9.165, 13.53], [7.026, 10.352, 8.867], [7.799, 4.138, 11.322], [9.936, 9.29, 16.138], [5.528, 4.32, 9.766], [1.388, 7.292, 11.968], [5.224, 0.85, 6.883], [3.758, 9.966, 8.569], [1.112, 4.685, 11.806], [3.482, 5.619, 11.28], [0.204, 5.249, 5.074], [0.657, 6.54, 7.312], [2.819, 9.476, 9.784], [5.748, 2.313, 6.362], [2.049, 0.399, 13.1], [9.438, 5.837, 19.625], [8.382, 2.707, 16.173], [8.406, 2.297, 23.76], [3.262, 2.064, 14.612], [3.075, 3.635, 15.936], [5.476, 4.168, 19.64], [5.238, 7.493, 19.747], [8.605, -0.134, 16.213], [1.525, 5.698, 20.073], [3.157, 5.802, 23.754], [10.386, 7.607, 19.678], [10.848, 2.3, 23.703], [4.937, 3.882, 12.21], [8.408, 5.796, 23.756], [3.15, 9.301, 23.758], [10.802, 7.553, 21.747], [9.553, 7.549, 23.333], [9.547, 2.842, 18.462], [6.966, 9.297, 22.233], [3.443, 3.615, 17.962], [9.554, 0.546, 23.335], [1.554, 2.61, 19.961], [8.079, 4.044, 21.944], [9.072, 8.977, 19.268], [6.595, 9.26, 20.041], [4.3, 0.548, 23.333], [5.552, 0.547, 21.749], [8.081, 0.545, 21.947], [8.363, 1.272, 14.702], [5.553, 7.546, 21.746], [4.3, 7.55, 23.33], [4.303, 4.049, 23.335], [7.564, 2.363, 18.136], [4.072, 9.241, 19.735], [0.897, 4.528, 17.738], [1.717, 5.802, 22.227], [7.674, 9.098, 17.943], [6.533, 5.8, 20.172], [6.966, 5.796, 22.232], [8.08, 7.548, 21.945], [5.552, 4.047, 21.75], [10.804, 0.548, 21.748], [5.863, 0.782, 14.842], [10.849, 5.801, 23.7], [2.42, 5.886, 18.233], [0.778, 9.935, 16.87], [10.37, 1.554, 15.048], [2.83, 7.552, 21.939], [2.832, 0.551, 21.942], [1.408, 9.119, 20.018], [6.966, 2.294, 22.233], [1.721, 0.585, 15.073], [1.714, 9.302, 22.228], [6.963, 2.48, 20.069], [2.334, 9.278, 18.314], [10.844, 9.302, 23.703], [1.717, 2.3, 22.23], [3.155, 2.301, 23.759], [6.321, 3.787, 17.903], [5.803, 8.75, 15.919], [3.48, 5.642, 16.346], [1.749, 2.11, 16.661], [5.591, 9.297, 23.701], [9.554, 4.045, 23.331], [5.597, 2.297, 23.707], [5.599, 5.801, 23.706], [8.402, 9.297, 23.766], [2.831, 4.05, 21.944], [6.364, 7.548, 18.086], [10.529, 4.248, 19.66], [10.803, 4.046, 21.745], [10.45, 3.029, 16.567], [0.274, 4.822, 13.544], [6.609, 0.519, 18.099], [3.821, 3.591, 10.305], [4.398, 2.228, 19.92], [7.084, 5.0, 13.673], [5.015, 7.077, 16.613], [2.886, 2.234, 18.931], [5.004, 2.157, 13.528], [10.533, 9.265, 14.6], [8.705, 0.519, 12.913], [6.343, 5.875, 15.931], [3.258, 9.968, 15.867], [4.812, 9.88, 15.061], [9.117, 8.091, 16.815], [10.355, 9.492, 11.62], [3.632, 7.702, 17.886], [10.229, 8.072, 12.931], [7.034, 2.46, 13.386], [2.784, 2.487, 11.503], [5.05, 3.703, 15.011], [1.203, 4.106, 15.117], [4.137, 5.747, 19.386], [1.155, 7.45, 18.079], [5.255, 0.353, 19.708]]}, "run_times": ["melt and quench of 2 cells with the learned potential PET-MAD, 64 runs (168 atoms): 3,478 to 8,667 s each on 4 vCPUs (AMD EPYC).", "r²SCAN relaxation, 128 runs (168 atoms): 98 to 833 s each on 16 vCPUs (AMD EPYC, Intel Xeon).", "HSE06 single point, 4 runs (168 atoms): 520 to 907 s each on 16 vCPUs (AMD EPYC, Intel Xeon)."]}